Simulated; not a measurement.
{"formula": "Ba4In2O7", "space_group": "Cmcm", "property": "refractive index and optical absorption", "method": {"name": "r²SCAN+rVV10 by independent particles, moved to HSE06's gap, without excitons, local fields, phonons or spin–orbit coupling", "program": "dft", "known_error": "In our tests on 54 crystals with direct gaps over 1.2 eV, it missed the refractive index measured below the gap by 3% on average, while Abbe numbers were about a quarter too high, and absorption near the edge was often only half the measured."}, "notes": ["Local fields would lower the index and the absorption most for light polarised perpendicular to its layers. In our tests on four layered semiconductors, that index less the one within the layers was 0.2 to 0.6 too high, so a large birefringence may be half the real one, and a small one many times too small or of the wrong sign.", "The onsets share the error of HSE06's gap. In our tests on 31 oxides and halides of Zn, Cd, Ga, In, Ge, Sn or Sb, HSE06's gap was nearly always narrower than the measured one, by 0.55 eV on average.", "The remaining notes are on the crystal's structure and ground state.", "The gap of an oxide of Zn, Cd, In or tetravalent Sn in r²SCAN+rVV10 is often half the real one."], "caution": "The crystal's structure or ground state is in some doubt; see the notes after the results.", "values": {"refractive_index_at_long_wavelengths": 1.97, "electronic_permittivity": 3.86, "refractive_index_at_589_nm": 2.02, "refractive_index_at_589_nm_by_polarisation": {"along a": 2.01, "along b": 2.06, "along c": 2.01}, "birefringence_at_long_wavelengths": 0.038, "birefringence_at_589_nm": 0.046, "abbe_number": 20, "onset_of_direct_absorption_at_1_per_μm_eV": 3.06, "onset_above_band_gap_eV": 0.18, "onset_of_direct_absorption_at_10_per_μm_eV": 4.34, "direct_absorption_at_589_nm_per_μm": 0, "efficiency_of_an_ideal_solar_cell_0.5_μm_thick_by_direct_absorption_percent": 3.6}, "structure": {"cell": {"a": 5.9, "b": 27.827, "c": 5.913}, "sites": [["Ba", "4c", 0, 0.0483, 0.25], ["Ba", "4c", 0, 0.1857, 0.25], ["Ba", "4c", 0, 0.3135, 0.25], ["Ba", "4c", 0, 0.4473, 0.25], ["In", "4c", 0, 0.611, 0.25], ["In", "4c", 0, 0.8754, 0.25], ["O", "4c", 0, 0.5369, 0.25], ["O", "4c", 0, 0.7941, 0.25], ["O", "4c", 0, 0.9545, 0.25], ["O", "16h", 0.2429, 0.3714, 0.5068]], "relaxed_in": "r²SCAN+rVV10", "starting_structure": "a calculated one from the Alexandria database"}, "ground_state": {"method": "r²SCAN+rVV10", "program": "dft", "energy_above_hull_meV_per_atom": 89, "magnetic_order": "none"}, "notes_on_the_results": {"notes": ["Every transition is moved up by 0.94 eV, which makes the least direct gap 2.96 eV, as in HSE06. The band gap in HSE06 is 2.89 eV, and without phonons nothing is absorbed between the two.", "The transition across r²SCAN+rVV10's least direct gap, at Γ, is weak: its Kane energy 2|p|²/m is 0.58 eV, as a mean over polarisations (0.90 along a, 0.00 along b and 0.85 along c). That is summed over the 2 transitions within about 0.03 eV of the lowest. The first transition at that point whose mean Kane energy is 1 eV or more lies 0.46 eV higher.", "Some polarisation reaches 1 per μm at 3.00 eV, and at 3.41 eV all of them do, a spread of 0.41 eV. By axis, it is first reached at 3.00 eV along a, 3.41 eV along b and 3.01 eV along c.", "Up to 10 eV, the mean ε₂, smoothed, has peaks of 2.2 at 5.6 eV and 4.4 at 7.5 eV.", "Sunlight (AM1.5G) offers 2.5 mA/cm² above the band gap of 2.89 eV, of which a film 500 nm thick on a mirror, with no reflection at its front, absorbs 1.5 by direct transitions. With only the radiative loss of a perfect absorber with that gap, a film's efficiency would be 3.6%.", "The remaining notes are on the crystal's structure and ground state.", "Learned potentials relaxed some other structures of this formula and put them higher, and DFT didn't calculate them, so one may still be lower."]}, "run_times": {"this_property": ["HSE06 single point with band energies (26 atoms, 36 k-points, bands at 5 k-points): 40 s on 32 vCPUs (AMD EPYC).", "r²SCAN+rVV10 single point with independent-particle optics (26 atoms, 40 k-points, 135 empty bands): 42 min on 4 vCPUs (AMD EPYC).", "r²SCAN+rVV10 single point with independent-particle optics (26 atoms, 40 k-points, 1 k-point for the optics, 81 empty bands): 26 s on 16 vCPUs (AMD EPYC).", "Together these used 3.2 vCPU-hours."]}}